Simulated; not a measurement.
{"formula": "Rb2MgSnS4", "space_group": "I-4", "property": "Mössbauer parameters", "of": {"nucleus": "119Sn"}, "method": {"name": "r²SCAN+rVV10", "program": "dft", "known_error": "In our tests its isomer shifts missed 27 measured ones by 0.12 mm/s on average, and its splittings were typically a quarter off, and too large for tin(II)."}, "notes": ["The parameters are for atoms at rest. Velocities are for the γ ray of 23.87 keV. The splitting has the sign of eQVzz, for the excited level's tabulated quadrupole moment Q of −132 mb (Stone, IAEA, INDC(NDS)-0833, 2021).", "The isomer shift is against CaSnO₃ or SnO₂, from the density at the nucleus by a straight line that is fitted to the measured shifts of 27 sites. How well it ranks similar crystals hasn't been tested.", "Spin–orbit coupling is left out, which can move the gradients at and beside Sn. In our tests it moved some heavy elements' by next to nothing, and Bi's in Bi₂Se₃ by over half.", "The remaining notes are on the crystal's structure and ground state.", "The gap in r²SCAN+rVV10 is typically 20 to 30% too narrow, by our tests."], "values": {"sites": {"Sn": {"isomer_shift_mm_per_s": 1.26, "quadrupole_splitting_mm_per_s": -0.49, "Vzz_1e21_V_per_m2": 5.87, "asymmetry": 0, "Vzz_axis": "along c"}}}, "structure": {"cell": {"a": 7.365, "c": 8.517}, "sites": [["Rb", "2a", 0, 0, 0], ["Rb", "2c", 0, 0.5, 0.25], ["Mg", "2b", 0, 0, 0.5], ["Sn", "2d", 0, 0.5, 0.75], ["S", "8g", 0.1553, 0.2634, 0.6099]], "relaxed_in": "r²SCAN+rVV10", "starting_structure": "a calculated one from the Alexandria database"}, "ground_state": {"method": "r²SCAN+rVV10", "program": "dft", "energy_above_hull_meV_per_atom": 24, "magnetic_order": "none"}, "notes_on_the_results": {"notes": ["By Löwdin's projections, Sn's valence shell holds 1.15 s and 2.01 p electrons, of which the p orbital along the axis of Vzz holds 0.67 electrons, and the two across it 0.67 each on average. These counts move charge from anions to cations, so they compare only between sites with like neighbours, and to about 0.03 electron. In our tests an imbalance of under 0.2 electron followed the gradient poorly. In a few test crystals an s electron was worth about +3.6 mm/s of shift, and a p electron −0.4."]}, "run_times": {"this_property": ["r²SCAN+rVV10 single point with electric field gradients (8 atoms, 192 k-points): 19 s on 4 vCPUs (Intel Xeon).", "r²SCAN+rVV10 single point (8 atoms, 192 k-points): 26 s on 4 vCPUs (Intel Xeon).", "Together these used 3.0 vCPU-minutes."]}}